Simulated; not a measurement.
{"formula": "Cs2In2(Te4O10)(TeO3)2", "space_group": "P-1", "property": "the gap, split-off energies, and Rashba and valley splittings of an insulator", "method": {"name": "a study of the band edges with spin–orbit coupling, starting from the crystal as relaxed in r²SCAN", "program": "dft", "settings": {"functional": "r2SCAN"}, "run_in": "r²SCAN with spin–orbit coupling", "as_run": ["The DFT code calculated the crystal again in r²SCAN with spin–orbit coupling, self-consistently and with no atom moved."], "in_general": "The DFT code finds the band edges self-consistently with spin–orbit coupling, on the ground state's structure. A Rashba or other linear coefficient is half the slope at which the spins' branches part, from where time reversal joins them. In r²SCAN, split-off energies lie typically 5% under the measurements in Carrier and Wei (arXiv:cond-mat/0403409). One giant Rashba splitting matches Sakano's photoemission (arXiv:1205.3005). The gaps are too narrow. The DFT code gives the levels and spins. Our own scripts take their differences and slopes, and take the crystal field out of a split-off energy by Hopfield's model."}, "notes": ["The DFT code calculated the crystal again in r²SCAN with spin–orbit coupling, self-consistently and with no atom moved.", "The crystal has an inversion, which with time reversal keeps every level twofold, so no band's spins are split."], "structure": {"cell": {"a": 5.831, "b": 7.849, "c": 11.349, "alpha": 79.27, "beta": 89.44, "gamma": 70.03}, "sites": [["Cs", "2i", 0.1743, 0.6128, 0.3385], ["In", "1a", 0, 0, 0], ["In", "1f", 0.5, 0, 0.5], ["Te", "2i", 0.0721, 0.8276, 0.6524], ["Te", "2i", 0.2191, 0.5136, 0.9206], ["Te", "2i", 0.4856, 0.0227, 0.1655], ["O", "2i", 0.1108, 0.4708, 0.1016], ["O", "2i", 0.1683, 0.222, 0.4278], ["O", "2i", 0.1724, 0.7611, 0.9194], ["O", "2i", 0.2278, 0.5778, 0.7341], ["O", "2i", 0.2413, 0.127, 0.9025], ["O", "2i", 0.2761, 0.8928, 0.1477], ["O", "2i", 0.2884, 0.8168, 0.5296], ["O", "2i", 0.4076, 0.0775, 0.6733]], "relaxed_in": "r²SCAN", "starting_structure": "a measured one from the Crystallography Open Database"}, "values": {"band_gap_with_spin–orbit_coupling_in_r²SCAN_in_eV": 3.53, "split-off_energy_of_the_valence_edge_in_r²SCAN_in_eV": null, "spin_splitting_at_the_valence_edge_in_r²SCAN_in_meV": 0, "linear_coefficient_of_the_valence_edge's_spin_splitting_in_r²SCAN_in_eV_Å": 0, "share_of_Rashba's_pattern_in_the_valence_edge's_spins_in_r²SCAN_in_%": 0, "share_of_the_valence_edge's_spins_on_one_axis_in_r²SCAN_in_%": null, "overall_share_of_the_valence_edge's_spins_on_one_axis_in_r²SCAN_in_%": null, "split-off_energy_of_the_conduction_edge_in_r²SCAN_in_eV": null, "spin_splitting_at_the_conduction_edge_in_r²SCAN_in_meV": 0, "linear_coefficient_of_the_conduction_edge's_spin_splitting_in_r²SCAN_in_eV_Å": 0, "share_of_Rashba's_pattern_in_the_conduction_edge's_spins_in_r²SCAN_in_%": 0, "share_of_the_conduction_edge's_spins_on_one_axis_in_r²SCAN_in_%": null, "overall_share_of_the_conduction_edge's_spins_on_one_axis_in_r²SCAN_in_%": null, "valley_splitting_of_the_valence_edge_in_r²SCAN_in_meV": 0}, "notes_on_the_results": {"notes": ["Band gap with the coupling: 3.53 eV, indirect, from a point near k = (0.23, 0.54, 0.46) to a point near k = (0.5, 0.33, 0.33), against 3.55 eV without it. At the conduction edge's k-point the direct gap is only 63 meV wider. Here k is in the reciprocal axes of the conventional cell.", "Without the coupling, neither edge is a threefold level that lies clear of the other bands, so no split-off energy is given."]}, "run_times": {"this_calculation": ["r²SCAN+SOC single point with band energies (26 atoms, 24 k-points, with a search for the band edges over many further k-points): 36 s on 16 vCPUs (AMD EPYC)."]}}